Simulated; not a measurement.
{"formula": "NaAgPo", "space_group": "P4/nmm", "property": "relaxed structure and formation energy", "method": {"name": "r²SCAN+rVV10", "program": "our DFT code", "known_error": "On compounds with a large volume per atom in our tests, it missed measured formation enthalpies by 0.06 eV per atom and volumes by 1.7% on average."}, "notes": ["A learned potential took the relaxation's first steps, and DFT finished it. No distortion of lower symmetry was looked for, except any that an order of spins or orbitals brings, so the crystal may be unstable against one.", "The hull is built from a list of measured and predicted phases of these elements, in the same method. Most of those were relaxed by a learned potential and then loosely by DFT, which in a few left the potential's cell as it was.", "In our tests the cohesive energies of 22 transition metals missed by 0.4 eV per atom on average, and a compound carries its elements' errors in proportion.", "Without spin–orbit coupling, which lowers free atoms of Tl, Pb, Bi and Po, the cohesive energy is too high.", "The density takes Po's mass number as 209.", "The formation energy is relative to bcc Na, fcc Ag and simple cubic Po.", "Rough estimates, from structures that learned potentials relaxed, put some other structures of this formula higher, and DFT didn't calculate them.", "Nearly all the compounds of Po from which the hull is built are copies of like elements' compounds, so a missing competing phase is likelier than usual.", "Polonium has no stable isotope, so this crystal is radioactive.", "Without spin–orbit coupling, the gap in r²SCAN+rVV10 of a compound of Pb, Bi or Po can be far wider than the real one, as it is in PbTe and Bi₂Te₃."], "caution": "Some of these results are doubtful; see the notes after them.", "structure": {"origin_choice": 2, "cell": {"a": 4.596, "c": 7.579}, "sites": [["Na", "2c", 0.25, 0.25, 0.3176], ["Ag", "2a", 0.75, 0.25, 0], ["Po", "2c", 0.25, 0.25, 0.7476]], "relaxed_in": "r²SCAN+rVV10", "before_relaxation": {"source": "a guess, made by putting other elements into another crystal's structure, with its cell estimated from like compounds, by learned potentials and a fit to DFT's volumes", "space_group": "P4/nmm", "origin_choice": 2, "cell": {"a": 4.663, "c": 7.63}, "sites": [["Na", "2c", 0.25, 0.25, 0.323], ["Ag", "2a", 0.75, 0.25, 0], ["Po", "2c", 0.25, 0.25, 0.7496]]}}, "values": {"formation_energy_eV_per_atom": -0.491, "energy_above_hull_meV_per_atom": 0, "cohesive_energy_eV_per_atom": 2.74, "band_gap_eV": 0.07, "gap_is_direct": true, "least_direct_gap_eV": 0.07, "density_g_per_cm3": 7.05, "volume_Å3_per_atom": 26.68, "magnetic_order": "none", "formation_energy_with_spin_orbit_eV_per_atom": -0.43, "band_gap_with_spin_orbit_eV": 0.0, "states_at_fermi_level_with_spin_orbit_per_eV_per_atom": 0.0, "dimensions_of_bonding": 3, "is_polar": false, "nearest_neighbours_Å": {"Ag–Po": 2.99, "Na–Po": 3.26}, "neighbours": {"Na": "5 Po (1 at 3.26 and 4 at 3.29 Å) and 4 Ag at 3.33 Å", "Ag": "4 Po at 2.99 Å, 4 Ag at 3.25 Å and 4 Na at 3.33 Å [cuboctahedron]", "Po": "4 Ag at 2.99 Å and 5 Na (1 at 3.26 and 4 at 3.29 Å)"}, "lowest_mixture_of_other_formulas": [{"formula": "Na2Po", "space_group": "Fm-3m", "share_of_atoms": 0.4, "formation_energy_eV_per_atom": -0.943, "structure_is_by_analogy": true}, {"formula": "Ag", "share_of_atoms": 0.333}, {"formula": "NaPo3", "space_group": "Im-3m", "share_of_atoms": 0.267, "formation_energy_eV_per_atom": -0.4, "structure_is_by_analogy": true}], "energy_above_that_mixture_meV_per_atom": -7}, "notes_on_the_results": {"notes": ["The values with spin–orbit coupling rest on a further run, with no atom moved. All the others leave it out. In our tests on six compounds, our DFT code and VASP differed by 0.01 eV per atom on average in the coupling's effect on the formation energy. The states at the Fermi level that it has with the coupling are averaged over about 0.1 eV, and the mesh of k-points doesn't resolve so few.", "With a gap as narrow as this crystal's, r²SCAN+rVV10 can put the wrong valley lowest, as it does in Ge.", "The relaxed crystal is itself among the listed phases, one built by analogy with a form of NaCuTe.", "No lower state came from starting with parallel spins.", "The band gap is direct, at Γ.", "With spin–orbit coupling it has no gap, as the valence and conduction bands touch."]}, "run_times": {"relaxation_and_ground_state": ["The learned potential PET-MAD, first guess at the structure, which DFT may not use (6 atoms): 20 s on 4 vCPUs (Intel Xeon).", "Our DFT code, r²SCAN+rVV10 single point, 6 runs (6 atoms): from 4 s (192 k-points, light settings) to 23 s (576 k-points) on 4 vCPUs, summing to 78 s.", "Our DFT code, r²SCAN+rVV10 relaxation (6 atoms, 216 k-points, 11 steps): 56 s on 4 vCPUs (AMD EPYC).", "Our DFT code, r²SCAN+rVV10 single point with band energies (6 atoms, 294 k-points, bands at 138 k-points): 7 s on 16 vCPUs (AMD EPYC).", "Our DFT code, r²SCAN+rVV10 single point with band energies, 2 runs (6 atoms, 294 k-points): 8 s (bands at 10 k-points) and 15 s (bands at 3 k-points) on 4 vCPUs.", "Our DFT code, r²SCAN+rVV10+SOC single point with band energies, 2 runs (6 atoms, 150 k-points): 22 s (bands at 9 k-points) and 1.9 min (with a search for the band edges over many further k-points) on 16 vCPUs (Intel Xeon).", "Our DFT code, r²SCAN+rVV10+SOC single point with density of states (6 atoms, 128 k-points, 1,024-point k-mesh for the density of states): 64 s on 16 vCPUs (Intel Xeon).", "Together these used 67 vCPU-minutes."]}}